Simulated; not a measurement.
{"material": "amorphous As₄₅S₅₅", "family": "infrared chalcogenide glasses", "design": {"base": "As", "second": "S", "second_percent": 55, "third": null, "third_percent": 0, "fourth": null, "fourth_percent": 0}, "nominal_atomic_percent": {"As": 45.0, "S": 55.0}, "method": "One cell of this glass, which learned potentials quenched from the melt and DFT then relaxed. One cell's values scatter about the glass's. The melts were cooled under a load, which was chosen to bring six trial glasses near their measured densities. So fast a quench leaves more disorder than a real glass has, and the composition may really crystallise or unmix. VASP then calculated the cells in r²SCAN+rVV10 at one k-point, without spin. A cell counts as relaxed if no force is over 0.15 eV/Å. A learned potential proposes how the ions follow a strain or a field, and directions in which it slides are pinned. That can leave one cell's modulus a fifth too high. The moduli are Voigt's averages, an upper bound. Neighbours are counted within 0.4 Å of the sum of their covalent radii but not across four-membered rings, and their means are over the atoms. The mean bond length averages each kind of bond's median. The formation energy is from the elements' crystals and molecules, whose runs had their own cutoff and k-meshes, with no correction. The electrons' responses are plain r²SCAN's. The spectrum is of independent electrons on a finer mesh, with the empty bands raised by HSE06's shift. Tauc's line is fitted where α is 100,000 to 400,000 per cm. The index is at 1550 nm, from that spectrum alone. The index leaves out the defects' absorption, below the Tauc gap or under 0.25 eV in r²SCAN. A nearly gapless cell's index can be a fifth from the others'.", "check_against_measurements": {"summary": "Against measurements on chalcogenide films and glasses, this method's mean error, and its root-mean-square error in a change, were: density 3% low and 4% (32 cases, and 1 with no value); Young's modulus 14% low and 20% (32 cases); index 7% high and 11% (18 cases); dielectric constant κ 4% high and 24% (8 cases, and 2 with no value); Tauc gap 22% low and 29% (27 cases). Over amorphous materials of all sorts, they were 1% high and 2% for 50 bond lengths, and 1% high and 13% for 53 coordination numbers. Between like materials the Tauc gap did no better than predicting no change. There were too few cases to judge dielectric constant κ. No formation energy or thermal conductivity was compared.", "properties": {"density": {"bar": "met", "least_change_taken_as_resolved": "10%"}, "Young's modulus": {"bar": "missed, with an error in a change of 20%, against a bar of 13% and 44% for predicting no change", "least_change_taken_as_resolved": "22%"}, "refractive index": {"bar": "missed, with an error in a change of 11%, against a bar of 3.5% and 22% for predicting no change", "least_change_taken_as_resolved": "13%"}, "mean bond length": {"bar": "missed, with an error in a change of 2.7% among films, against a bar of 2% and 22% for predicting no change", "least_change_taken_as_resolved": "4%"}, "mean coordination number": {"bar": "missed, with an error in a change of 13% (15% among films), against a bar of 10% and 69% for predicting no change", "least_change_taken_as_resolved": "17%"}}, "failed": {"Tauc gap, between like materials": "an error in a change of 29%, against a bar of 9% and 24% for predicting no change"}}, "atoms_in_the_cell": {"As": 46, "S": 56}, "density_g_per_cm3": 3.285, "youngs_modulus_gpa": 18.151, "mean_coordination": 2.451, "mean_bond_length_angstrom": 2.307, "formation_energy_ev_per_atom": -0.06, "static_dielectric_constant": 10.331, "refractive_index": 2.569, "tauc_gap_ev": 2.041, "bulk_modulus_gpa": 13.658, "shear_modulus_gpa": 7.099, "electronic_dielectric_constant": 6.406, "hse06_gap_between_levels_at_gamma_ev": 1.809, "failures": [], "structure_from_the_learned_potential": {"cubic_cell_side_angstrom": 13.823, "positions_angstrom": {"As": [[7.515, 6.461, 11.2], [5.995, 6.317, 0.576], [4.338, 1.139, 6.368], [0.357, 6.504, 10.076], [12.848, 5.481, 1.928], [8.164, 12.925, 3.809], [8.958, 6.268, 2.164], [0.245, 2.166, 0.978], [6.316, 0.89, 9.066], [11.073, 0.593, 1.891], [1.046, 1.537, 5.23], [3.517, 0.631, 2.916], [0.152, 4.896, 7.232], [12.497, 10.996, 2.142], [10.096, 3.777, 4.64], [5.873, 1.613, 2.982], [10.516, 13.178, 10.841], [9.337, 11.616, 13.7], [3.25, 4.319, 12.963], [12.821, 7.576, 13.286], [11.213, 8.256, 8.174], [6.664, 10.045, 12.83], [4.608, 4.315, 1.267], [9.84, 13.113, 7.625], [2.769, 9.858, 10.849], [2.284, 5.359, 4.811], [5.899, 9.721, 9.039], [11.915, 9.67, 5.122], [9.848, 7.287, 11.236], [12.007, 12.748, 8.84], [1.788, 9.844, 13.16], [0.982, 9.467, 4.179], [2.426, 4.319, 8.218], [12.48, 2.404, 12.8], [4.402, 8.613, 3.733], [2.702, 12.847, 11.67], [10.066, 4.808, 8.658], [10.586, 6.18, 5.29], [10.206, 2.44, 9.528], [3.708, 8.798, 0.614], [3.794, 2.242, 10.667], [8.11, 6.256, 5.768], [6.121, 11.377, 5.79], [0.592, 1.253, 10.006], [3.919, 8.011, 7.183], [7.691, 4.638, 9.45]], "S": [[2.873, 2.114, 12.873], [11.059, 5.523, 10.545], [0.388, 8.643, 9.239], [11.32, 11.586, 4.034], [0.842, 4.321, 1.183], [0.765, 6.64, 5.892], [9.25, 8.266, 9.262], [5.305, 10.373, 0.784], [4.411, 11.402, 11.238], [10.783, 11.233, 11.99], [3.972, 10.188, 7.994], [10.628, 7.224, 3.357], [12.796, 0.958, 8.403], [3.822, 5.122, 6.446], [7.401, 12.185, 12.657], [10.498, 9.965, 6.834], [8.167, 3.993, 5.861], [13.287, 0.498, 11.883], [9.519, 1.53, 7.579], [2.087, 12.006, 13.67], [5.552, 8.179, 5.578], [5.442, 0.775, 11.166], [4.738, 4.198, 11.261], [0.871, 6.757, 12.284], [0.016, 7.512, 1.496], [2.504, 2.499, 3.73], [6.653, 13.494, 2.175], [7.081, 13.492, 5.717], [11.622, 5.686, 0.013], [5.316, 2.754, 8.411], [8.253, 2.844, 10.69], [8.611, 9.49, 0.18], [7.335, 6.638, 3.675], [3.011, 9.998, 4.9], [8.823, 12.408, 9.498], [3.13, 6.787, 3.271], [7.6, 10.768, 4.113], [7.472, 5.223, 13.055], [0.029, 10.336, 6.067], [4.732, 13.375, 7.921], [3.558, 13.309, 4.83], [12.501, 12.912, 0.959], [12.563, 2.084, 2.677], [6.012, 2.607, 0.929], [0.817, 11.281, 2.813], [7.355, 10.425, 7.434], [2.221, 1.646, 7.151], [5.601, 7.481, 8.632], [4.528, 7.306, 12.915], [1.406, 11.574, 10.3], [12.37, 9.316, 9.826], [13.498, 3.332, 5.65], [10.578, 1.596, 13.747], [2.487, 6.337, 9.446], [9.501, 4.105, 2.504], [0.471, 3.428, 10.115]]}}, "structure_relaxed_by_dft": {"cubic_cell_side_angstrom": 13.837, "positions_angstrom": {"As": [[7.517, 6.023, 10.832], [6.414, 6.505, 0.294], [4.305, 1.414, 6.389], [0.081, 6.935, 9.998], [12.672, 5.485, 1.85], [8.041, 13.229, 4.014], [8.152, 5.262, 2.314], [0.368, 2.346, 0.983], [6.411, 0.799, 9.381], [11.048, 0.853, 1.724], [0.98, 1.824, 5.166], [3.495, 0.917, 2.962], [0.068, 5.18, 7.15], [12.666, 11.35, 2.074], [10.038, 3.238, 4.685], [5.793, 1.956, 2.987], [11.005, 12.735, 11.104], [10.35, 10.487, 13.736], [3.247, 4.839, 12.908], [12.4, 7.595, 13.302], [11.208, 8.006, 7.402], [7.311, 10.553, 12.703], [4.712, 4.769, 1.136], [10.045, 12.449, 7.92], [2.809, 9.98, 11.341], [2.244, 5.759, 4.694], [5.8, 9.694, 9.178], [11.497, 9.493, 4.483], [9.858, 6.882, 10.531], [12.358, 12.501, 8.954], [2.388, 9.946, 13.836], [0.721, 10.1, 4.132], [2.307, 4.634, 8.212], [12.755, 2.563, 12.739], [3.99, 9.289, 3.807], [2.761, 12.987, 12.092], [10.341, 3.994, 8.542], [10.03, 5.721, 5.184], [10.625, 1.725, 9.639], [4.665, 8.945, 0.643], [3.773, 2.483, 10.82], [7.619, 5.355, 5.891], [6.042, 11.587, 6.019], [0.73, 1.352, 9.879], [3.857, 8.212, 7.121], [8.063, 3.799, 9.683]], "S": [[2.764, 2.608, 12.864], [11.063, 4.935, 10.422], [13.807, 9.066, 9.145], [10.863, 11.46, 3.5], [0.816, 4.555, 1.223], [0.649, 6.899, 5.807], [9.274, 7.234, 8.38], [6.15, 10.63, 0.803], [4.414, 11.603, 11.376], [11.819, 10.799, 12.02], [3.871, 10.282, 8.226], [9.747, 6.606, 3.195], [12.804, 0.83, 8.406], [3.736, 5.436, 6.38], [8.816, 12.143, 13.432], [9.912, 9.354, 6.09], [8.221, 3.163, 6.05], [13.595, 0.625, 11.873], [9.577, 0.832, 7.857], [2.605, 12.125, 0.385], [5.404, 8.66, 5.415], [5.444, 1.02, 11.412], [4.677, 4.522, 11.157], [0.544, 7.217, 12.222], [13.417, 7.614, 1.494], [2.448, 2.803, 3.721], [6.508, 13.764, 2.342], [7.016, 13.719, 5.97], [11.483, 5.544, 13.742], [6.235, 3.007, 8.622], [8.616, 2.257, 11.081], [8.858, 8.888, 13.033], [6.59, 5.508, 3.903], [2.597, 10.353, 5.294], [9.226, 11.87, 9.944], [2.967, 7.353, 3.226], [7.462, 11.051, 4.28], [7.876, 5.235, 12.871], [13.133, 10.222, 5.897], [4.52, 0.079, 8.216], [3.619, 13.631, 4.926], [12.217, 13.043, 0.687], [12.63, 2.159, 2.625], [5.852, 2.842, 0.863], [0.477, 12.225, 3.363], [7.253, 10.753, 7.756], [2.159, 1.994, 7.09], [5.591, 7.531, 8.407], [5.233, 7.765, 12.58], [1.272, 11.614, 11.063], [11.776, 9.322, 9.192], [13.391, 3.535, 5.676], [10.767, 1.936, 13.593], [2.239, 6.659, 9.483], [9.117, 3.264, 2.641], [0.406, 3.508, 9.917]]}}, "run_times": ["melt and quench on a learned NEP in LAMMPS, and an anneal on PET-MAD-S 1.6, 6 runs (98 to 102 atoms): 1,217 to 1,537 s each on 4 vCPUs (AMD EPYC).", "r²SCAN+rVV10 relaxation in VASP, 6 runs (98 to 102 atoms): 311 to 1,939 s each on 16 vCPUs (AMD EPYC, Intel Xeon).", "r²SCAN response to a field in VASP, 4 runs (98 to 102 atoms): 1,039 to 4,708 s each on 16 vCPUs (AMD EPYC, Intel Xeon).", "r²SCAN+rVV10 force constants in VASP, 4 runs (98 to 102 atoms): 478 to 748 s each on 16 vCPUs (AMD EPYC, Intel Xeon).", "r²SCAN+rVV10 elastic constants in VASP, 5 runs (98 to 102 atoms): 613 to 1,278 s each on 16 vCPUs (Intel Xeon).", "HSE06 levels in VASP, 4 runs (98 to 102 atoms): 133 to 203 s each on 16 vCPUs (AMD EPYC, Intel Xeon).", "r²SCAN optical spectrum in VASP, 4 runs (98 to 102 atoms): 396 to 467 s each on 16 vCPUs (Intel Xeon).", "r²SCAN+rVV10 elastic constants in VASP, with no result: 1,058 s on 16 vCPUs (AMD EPYC)."]}